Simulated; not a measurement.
{"reaction": "AuMe(OH2) → AuMe + H2O", "what": "Loss of OH2 from aqua(methyl)gold as a neutral molecule, in the gas", "ligands": {"Me": "methyl", "OH2": "aqua"}, "about": "Each species is calculated as one uncharged molecule in vacuum, in its lowest form found, whatever its form in a real solid, liquid or vapour. Molecules are chosen to fill series, and some have never been made.", "series": ["Loss of L from AuMeL as a neutral molecule, in the gas"], "method": {"program": "The DFT code, in Gaussian basis sets, with all electrons and scalar relativity (X2C).", "structures": "Shapes, conformers and spins were searched with the learned potential OrbMol-v2. The lowest few of each spin were then relaxed in PBE0-D3(BJ), which also gave the harmonic vibrations. That used x2c-TZVPPall on C and H, and the energies' basis on other atoms.", "energies": "Single points on those structures, each with a search for lower electronic states, in x2c-TZVPPall (quadruple zeta from K on) with added diffuse functions, and with no counterpoise correction. Open shells are unrestricted, and so is a singlet where that lowers it. Each species has the spin that is lowest in ωB97M-V, which is the main method. ωB97M(2) is a double hybrid. Its second-order term can fail badly for a partly filled d shell, above all in the first row.", "CCSD(T)": "On restricted Hartree–Fock orbitals, in x2c-TZVPPall, plus MP2's change on going to x2c-QZVPPall with added diffuse functions. Hf to Hg instead have cc-pwCVTZ-PP and cc-pwCVQZ-PP, with core potentials. The valence is correlated, with any shells just under it, and the rest is frozen. It isn't extrapolated to a complete basis.", "thermal_terms": "An ideal gas at 1 bar, of rigid rotors with PBE0-D3(BJ)'s unscaled harmonic vibrations. The entropy of modes under about 100 cm⁻¹ is damped by Grimme's formula. Only one conformer counts, so entropies and free energies of floppy molecules are rough. All the methods share these terms, and the spin–orbit shift.", "charges_and_bond_orders": "Intrinsic charges and spin populations come from the DFT code's own form of intrinsic atomic orbitals, and bond orders are Wiberg–Mayer indices in similar orbitals.", "spin_orbit_coupling": "Its shift is that of self-consistent two-component PBE0, in a triple-zeta basis with spin–orbit core potentials on heavy atoms. A light degenerate radical has its first-order lowering instead, and a free F, Cl or Br atom has its hydride's shift plus that lowering (an atom's from the DFT code's built-in PBE atom)."}, "check_against_measurements": "On 25 measured binding enthalpies of neutral ligands (mostly CO on transition metals, and amines and ethers on group 13), ωB97M-V is off by a mean of 13 kJ/mol (12%), and misses the marks that were set beforehand. Its changes between like molecules are 52% off, and 23 of the 27 clear ones have the right sign. The other methods' mean errors are PBE0-D3(BJ) 14% (a miss), r²SCAN-D4 17% (a miss), ωB97M(2) 27% (a miss), CCSD(T) 9.9% on 18. CCSD(T)'s leaves out 2 cases with a free Cu atom or opposed spins, withheld by a rule made after this check showed that such values can be far off.", "check_of_the_search": "Of 139 random reactions that were searched again, with 2.5 times the effort and other random starts, 0 of 263 species and 2 of 32 saddles came out over 4 kJ/mol lower. The largest fall in a barrier was 41 kJ/mol (13%). The reaction enthalpies moved by a mean of 0.1 kJ/mol (0.04%). That leaves out 1 whose repeat hadn't ended.", "products_less_reactants": {"enthalpy_at_298_K_kJ_per_mol": {"ωB97M-V": 69.4, "PBE0-D3(BJ)": 65.8, "r²SCAN-D4": 71.4, "ωB97M(2)": 72.2, "CCSD(T)": 62.9}, "agreement": "The 5 values agree on its sign. They span 9 kJ/mol, or 13% of ωB97M-V's.", "its_parts_kJ_per_mol": {"ωB97M-V electronic energy": 75.0, "spin–orbit shift": 1.5, "PBE0-D3(BJ) zero-point energy": -8.9, "heating to 298 K": 1.9}, "PBE0-D3(BJ)_entropy_at_298_K_J_per_mol_K": 115, "ωB97M-V_Gibbs_energy_at_1_bar_kJ_per_mol": {"298 K": 35, "500 K": 11, "700 K": -12}, "D3(BJ)_dispersion's_part_of_PBE0's_value_kJ_per_mol": 3.6}, "the_broken_bond_in_PBE0-D3(BJ)": {"ligand": "OH2", "distances_Å": {"Au–O": 2.228}, "bond_order": 0.17, "relaxed_force_constant_N_per_m": 84, "ligand's_intrinsic_charge_e": 0.1, "ligand's_Bader_charge_e": 0.09, "electronic_energy_to_part_the_unrelaxed_fragments_kJ_per_mol": 73, "their_relaxation_afterwards_kJ_per_mol": {"the rest": -1, "the ligand": 0}}, "ceilings_on_the_rate": {"method": "A rough ceiling, as no path was searched: the equilibrium constant, times the rate at which the two products would rejoin if every collision of hard spheres 5 Å across did so, and at most kT/h. A barrier to rejoining, a change of spin or the need to line up makes the real rate lower, perhaps by powers of ten. It's the forward rate alone, in the high-pressure limit, so a small molecule at a reactor's pressure can be far slower, and a surface far faster. The rates aren't checked against measurements, and an error of 10 kJ/mol changes one 8-fold at 300 °C. The methods share their entropies, whose error can be tenfold too, and isn't in the spread.", "200 °C": {"log10_of_the_rate_per_s": {"ωB97M-V": 8.4, "PBE0-D3(BJ)": 8.8, "r²SCAN-D4": 8.2, "ωB97M(2)": 8.1, "CCSD(T)": 9.1}, "spread_across_methods_in_powers_of_ten": 1.0, "in_ωB97M-V": {"set_by": "the products' parting", "ΔH_kJ_per_mol": 68, "log10_of_the_prefactor_of_exp(−ΔH/RT)_per_s": 15.8}}, "300 °C": {"log10_of_the_rate_per_s": {"ωB97M-V": 9.7, "PBE0-D3(BJ)": 10.0, "r²SCAN-D4": 9.5, "ωB97M(2)": 9.4, "CCSD(T)": 10.3}, "spread_across_methods_in_powers_of_ten": 0.8, "in_ωB97M-V": {"set_by": "the products' parting", "ΔH_kJ_per_mol": 66, "log10_of_the_prefactor_of_exp(−ΔH/RT)_per_s": 15.7}}, "400 °C": {"log10_of_the_rate_per_s": {"ωB97M-V": 10.6, "PBE0-D3(BJ)": 10.9, "r²SCAN-D4": 10.4, "ωB97M(2)": 10.4, "CCSD(T)": 11.1}, "spread_across_methods_in_powers_of_ten": 0.7, "in_ωB97M-V": {"set_by": "the products' parting", "ΔH_kJ_per_mol": 65, "log10_of_the_prefactor_of_exp(−ΔH/RT)_per_s": 15.6}}}, "species": [{"species": "AuMe(OH2)", "name": "aqua(methyl)gold", "formula": "CH5AuO", "spin": "singlet", "starts_relaxed": {"by the learned potential": 40, "by DFT, until clearly higher": 3}, "in_PBE0-D3(BJ)": {"bonds_to_the_centre": [{"ligand": "Me", "count": 1, "distances_Å": {"Au–C": 1.997}, "bond_order": 0.89, "relaxed_force_constant_N_per_m": 281, "ligand's_intrinsic_charge_e": -0.3}, {"ligand": "OH2", "count": 1, "distances_Å": {"Au–O": 2.228}, "bond_order": 0.17, "relaxed_force_constant_N_per_m": 84, "ligand's_intrinsic_charge_e": 0.1}], "angles_degrees": {"C–Au–O": [180]}, "centre's_charge_e": {"intrinsic": 0.2, "Bader": 0.05}, "dipole_moment_D": 4.27, "highest_filled_level_eV": -6.5, "orbital_gap_eV": 5.38, "zero_point_energy_kJ_per_mol": 159.2, "entropy_at_298_K_J_per_mol_K": 332, "strongest_harmonic_infrared_bands_[cm⁻¹,km/mol]": [[471, 261], [807, 39], [1625, 84], [3823, 42], [3923, 118]], "atoms_Å": "Au 0.000 0.000 0.000; C 0.354 0.200 -1.955; H -0.583 0.173 -2.514; H 0.998 -0.612 -2.300; H 0.854 1.153 -2.144; O -0.392 -0.219 2.182; H -0.927 0.529 2.462; H -0.936 -1.001 2.309"}}, {"species": "AuMe", "name": "methylgold", "formula": "CH3Au", "spin": "singlet", "spins_tried": ["singlet", "triplet"], "starts_relaxed": {"by the learned potential": 22, "by DFT, until clearly higher": 10}, "in_PBE0-D3(BJ)": {"bonds_to_the_centre": [{"ligand": "Me", "count": 1, "distances_Å": {"Au–C": 2.001}, "bond_order": 1.03, "relaxed_force_constant_N_per_m": 252, "ligand's_intrinsic_charge_e": -0.14}], "centre's_charge_e": {"intrinsic": 0.14, "Bader": -0.01}, "dipole_moment_D": 0.39, "highest_filled_level_eV": -7.04, "orbital_gap_eV": 4.98, "zero_point_energy_kJ_per_mol": 93.6, "entropy_at_298_K_J_per_mol_K": 258, "strongest_harmonic_infrared_bands_[cm⁻¹,km/mol]": [[801, 59], [1202, 40], [1441, 2], [3059, 10], [3169, 2]], "atoms_Å": "Au 0.000 0.000 0.000; C -0.574 1.166 -1.521; H -1.550 1.582 -1.271; H -0.629 0.545 -2.413; H 0.170 1.953 -1.635"}}, {"species": "H2O", "name": "water", "formula": "H2O", "smiles": "O", "spin": "singlet"}], "run_times": ["search over shapes, conformers and spins, with the learned potential OrbMol-v2, 3 runs (3 to 8 atoms): 13 to 40 s each on 4 vCPUs (AMD EPYC).", "PBE0-D3(BJ) relaxations and vibrations, in the DFT code, 3 runs (3 to 8 atoms): 7 to 449 s each on 4 vCPUs (AMD EPYC).", "single points in four functionals, with PBE0's charges and bond orders, in the DFT code, 3 runs (3 to 8 atoms): 13 to 108 s each on 4 vCPUs (AMD EPYC).", "PBE0 single points without and with spin–orbit coupling, in the DFT code, 3 runs (3 to 8 atoms): 3 to 10 s each on 4 vCPUs (AMD EPYC).", "CCSD(T) in a triple-zeta basis, and MP2 in a quadruple-zeta one, in the DFT code, 2 runs (5 to 8 atoms): 19 to 35 s each on 8 vCPUs (AMD EPYC).", "CCSD(T) in a triple-zeta basis, and MP2 in a quadruple-zeta one, in the DFT code (3 atoms): 3 s on 4 vCPUs (AMD EPYC).", "PBE0-D3(BJ) single points of the two unrelaxed fragments, in the DFT code (5 atoms): 11 s on 4 vCPUs (AMD EPYC)."]}